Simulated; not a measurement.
{"formula": "AgIn4F12", "space_group": "I4/mmm", "property": "magnetic ground state among collinear orders", "method": {"name": "r²SCAN", "program": "dft", "known_error": "On oxides and halides that come out as metals without a U in our tests, it told rightly whether a magnet has a net moment or is an antiferromagnet in 25 of 44, and gave moments to 32 of 38 that have no magnetic order. Its competing phases and elements may have used any of our builds. Put on one zero, their energies agreed within 0.13 meV per atom in nine of ten, but about one magnetic run in fifty ended in another state."}, "caution": "Some of these results are doubtful; see the notes after them.", "values": {"magnetic_order": "none", "kind_of_order_is_decided_in_this_method": true, "net_moment_μB_per_formula_unit": 0.0}, "structure": {"cell": {"a": 8.303, "c": 8.115}, "sites": [["Ag", "2a", 0, 0, 0], ["In", "8f", 0.25, 0.25, 0.25], ["F", "8h", 0.2943, 0.2943, 0], ["F", "16n", 0, 0.2477, 0.1976]], "relaxed_in": "r²SCAN", "starting_structure": "a calculated one from the Alexandria database"}, "ground_state": {"method": "r²SCAN", "program": "dft", "energy_above_hull_meV_per_atom": 115}, "notes_on_the_results": {"notes": ["No lower state came from starting with parallel spins.", "The ground state's Fermi level lies about 1.5 eV above a gap of about 2.1 eV, with 1 electron between them for every 17 atoms.", "In our runs, under 1% of the halogen-rich crystals that began from a measured structure were metals without moments. So the real crystal may distort, split its valences or take moments, and have a gap, though HSE06 seldom opened one in such a metal's own structure."]}}